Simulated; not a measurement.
{"formula": "LiTi2O4", "space_group": "P2/m", "property": "a first look at the phonon spectrum and its stability", "method": {"name": "harmonic phonons in a learned potential, starting from the crystal as relaxed in r²SCAN+U (U = 1.4 eV on Ti)", "program": "the learned potential PET-OMat", "settings": {"potential": "PET-OMat"}, "run_in": "PET-OMat", "by_quantity": ["standard entropy: PET-OMat, harmonic, on a structure that the potential relaxed and DFT didn't, at 298 K", "heat capacity: PET-OMat, harmonic, at constant volume, on a structure that the potential relaxed and DFT didn't, at 298 K", "highest phonon at Γ without LO–TO splitting: PET-OMat, harmonic, on a structure that the potential relaxed and DFT didn't"], "in_general": "The potential, and not DFT, relaxes the crystal. Force constants come from moving each atom in a supercell. A potential has no electric fields or spins, so the LO–TO splitting is missing. In PET-MAD, 14 of 217 non-magnetic crystals known at room temperature have imaginary modes, and nine in ten of the stable ones' entropies lie within 8% of measured ones (CRC Handbook; Robie and Hemingway, 1995). The potential gives the forces, and no DFT is run. Our own scripts relax the crystal, and find the force constants and frequencies at the calculated wavevectors. phonopy interpolates, and the scripts sum over its modes."}, "notes": ["Dispersion: every mode's frequency in cm⁻¹ along three lines from Γ, in the reciprocal axes of the conventional cell, up to the wave that doubles the primitive cell. A point with * is interpolated."], "values": {"has_no_imaginary_phonon_by_a_learned_potential": true, "lowest_optical_phonon_at_Γ_(negative_if_imaginary)_by_a_learned_potential_in_cm⁻¹": 117, "highest_phonon_at_Γ_without_the_LO_shift_by_a_learned_potential_in_cm⁻¹": 602, "lowest_phonon_among_the_waves_that_double_the_cell_(negative_if_imaginary)_by_a_learned_potential_in_cm⁻¹": 91, "most_imaginary_phonon_(negative_or_0_if_there_is_none)_by_a_learned_potential_in_cm⁻¹": 0, "top_of_the_phonon_spectrum_by_a_learned_potential_in_cm⁻¹": 613, "mean_phonon_frequency_by_a_learned_potential_in_cm⁻¹": 354, "ratio_of_the_lowest_phonon_gap's_upper_edge_to_its_lower_(1_if_there_is_no_gap)_by_a_learned_potential": 1.08, "zero-point_energy_by_a_learned_potential_in_meV_per_atom": 65.8, "vibrational_entropy_at_298_K_by_a_learned_potential_in_J/(K·mol_of_atoms)": 17.0, "harmonic_heat_capacity_at_298_K_by_a_learned_potential_in_J/(K·mol_of_atoms)": 19.4}, "structure": {"cell": {"a": 5.995, "b": 5.914, "c": 8.471, "beta": 90.29}, "sites": [["Li", "2m", 0.2491, 0, 0.6239], ["Li", "2n", 0.2497, 0.5, 0.8722], ["Ti", "1a", 0, 0, 0], ["Ti", "1d", 0.5, 0, 0], ["Ti", "1f", 0, 0.5, 0.5], ["Ti", "1h", 0.5, 0.5, 0.5], ["Ti", "4o", 0.2513, 0.2472, 0.2508], ["O", "2m", 0.0273, 0, 0.2404], ["O", "2m", 0.4812, 0, 0.2323], ["O", "2n", 0.0264, 0.5, 0.2649], ["O", "2n", 0.4801, 0.5, 0.2679], ["O", "4o", 0.2554, 0.2252, 0.0148], ["O", "4o", 0.2594, 0.2702, 0.4825]], "relaxed_in": "r²SCAN+U (U = 1.4 eV on Ti)", "starting_structure": "a measured one from the Crystallography Open Database"}, "notes_on_the_results": {"notes": ["Harmonic phonons in the learned potential PET-OMat, which learned PBE, from moving each atom in a supercell at least 11 Å across. The potential itself relaxed the crystal, to 10.81 Å³ per atom and space group Fd-3m, with 14 atoms in its primitive cell, and every value here is for that structure, which DFT didn't relax. PET-OMat takes no spins as input, and learned mostly from parallel ones.", "Structure as PET-OMat, and not DFT, relaxed it: {\"group\": \"Fd-3m\", \"origin\": 2, \"cell\": {\"a\": 8.458}, \"sites\": [[\"Li\", \"8a\", 0.125, 0.125, 0.125], [\"Ti\", \"16d\", 0.5, 0.5, 0.5], [\"O\", \"32e\", 0.2623, 0.2623, 0.2623]]} Neighbours: Li has 4 O at 2.01 Å [LiO₄ tetrahedron]. Ti has 6 O at 2.02 Å [TiO₆ octahedron, angles 84 to 96°]. O has 1 Li at 2.01 Å and 3 Ti at 2.02 Å. The shortest Ti–Ti distance is 2.99 Å, Li–Ti 3.51 Å and Li–Li 3.66 Å.", "Stability: no mode is imaginary at the wavevectors that were calculated, and the interpolation finds none between them, though it can miss a weak instability to a uniform strain.", "At Γ the optical modes are at 117 (×3), 182 (×2), 255 (×3), 335 (×3), 346 (×3), 354 (×3), 359 (×2), 385 (×3), 389 (×3), 436 (×2), 442 (×3), 473, 508 (×3), 544 (×3), 584 and 602 cm⁻¹. The whole spectrum's top is 613 cm⁻¹.", "On the zone's boundary, where a wave doubles the cell, the lowest mode at each point is 91 cm⁻¹ at L and 110 cm⁻¹ at X. The softest has 68% of its kinetic energy on Ti and 31% on O, and moves the atoms mostly across the wavevector.", "Branches, with each element's share of their kinetic energy: 8 from 0 to 212 cm⁻¹ (80% Ti, 18% O); 26 from 229 to 473 cm⁻¹ (61% O, 22% Li, 17% Ti); 6 from 485 to 551 cm⁻¹ (85% O, 14% Ti); 2 from 560 to 613 cm⁻¹ (84% O, 15% Ti). The widest gap between them spans 17 cm⁻¹. The lowest gap runs from 212 to 229 cm⁻¹, and the frequency of its upper edge is 1.08 times that of its lower edge.", "The mean frequency is 354 cm⁻¹. By element it is 358 for Li, 247 for Ti and 406 for O. At 298 K the root-mean-square displacement along one axis is 0.109 Å for Li, 0.077 Å for Ti and 0.076 Å for O.", "The zero-point energy is 65.8 meV per atom, and the vibrational free energy, with it, is 44 meV per atom at 298 K, −35 at 600 K and −195 at 1000 K. At 298 K the entropy is 17.0 and the heat capacity at constant volume 19.4 J/(K·mol of atoms), which is 78% of 3R. These leave out anharmonicity, thermal expansion and any part of the electrons or spins.", "Along (ζ, 0, 0), ζ = 0: 0 (×3), 117 (×3), 182 (×2), 255 (×3), 335 (×3), 346 (×3), 354 (×3), 359 (×2), 385 (×3), 389 (×3), 436 (×2), 442 (×3), 473, 508 (×3), 544 (×3), 584, 602; ζ = 1/2*: 81 (×2), 130, 132 (×2), 133, 172, 192, 249 (×2), 271, 322 (×2), 339 (×2), 340, 353 (×2), 354, 357, 366, 367, 378, 382 (×2), 384, 390 (×2), 408, 423, 443, 447 (×2), 448, 494 (×2), 510, 536 (×2), 538, 573, 602; ζ = 1: 110 (×2), 155 (×2), 162 (×2), 202 (×2), 229 (×2), 313 (×2), 317 (×2), 342 (×2), 352 (×2), 354 (×2), 370 (×2), 377 (×2), 380 (×2), 385 (×2), 392 (×2), 417 (×2), 456 (×2), 485 (×2), 518 (×2), 550 (×2), 564 (×2).", "Along (ζ, ζ, 0), ζ = 0: as above; ζ = 1/2*: 91, 121, 126, 134, 141, 168, 182, 192, 247, 248, 283, 321, 322, 325, 332, 337, 337, 352, 359, 369, 369, 369, 370, 375, 375, 392, 396, 397, 412, 418, 422, 433, 441, 453, 490, 499, 500, 506, 534, 548, 571, 603; ζ = 1: 110 (×2), 155 (×2), 162 (×2), 202 (×2), 229 (×2), 313 (×2), 317 (×2), 342 (×2), 352 (×2), 354 (×2), 370 (×2), 377 (×2), 380 (×2), 385 (×2), 392 (×2), 417 (×2), 456 (×2), 485 (×2), 518 (×2), 550 (×2), 564 (×2).", "Along (ζ, ζ, ζ), ζ = 0: as above; ζ = 1/4*: 62 (×2), 116, 127, 133 (×2), 180 (×2), 253 (×2), 266, 326, 332 (×2), 341, 342 (×2), 354 (×2), 356, 365 (×2), 379, 382 (×2), 388 (×2), 396, 426 (×2), 429, 448 (×2), 455, 499, 500 (×2), 531 (×2), 547, 577, 608; ζ = 1/2: 91 (×2), 114, 161 (×2), 165 (×2), 202, 253 (×2), 277, 318, 327, 330 (×2), 341 (×2), 351, 357 (×2), 365 (×2), 372 (×2), 383, 393 (×2), 400, 402, 421 (×2), 432, 451 (×2), 492 (×2), 504, 516 (×2), 545, 573, 613."]}, "run_times": {"this_calculation": ["The learned potential PET-OMat, relaxation, and finite-displacement phonons in a supercell (112 atoms, 84 displacements): 46 s on 4 vCPUs (AMD EPYC).", "phonopy, phonon spectrum and thermal properties from given force constants (14 atoms): 2 s on 4 vCPUs (AMD EPYC).", "phonopy, phonon dispersion from given force constants (14 atoms): 2 s on 4 vCPUs (AMD EPYC).", "Together these used 3.3 vCPU-minutes."]}}